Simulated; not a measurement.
{"formula": "Sr2MnTiO6", "space_group": "P4/mmm", "property": "magnetic ground state among collinear orders", "method": {"name": "r²SCAN+U (U = 1.7 eV on Mn and 1.4 eV on Ti)", "program": "dft", "known_error": "On oxides and halides with a U in our tests, it told rightly whether a magnet has a net moment or is an antiferromagnet in 158 of 184, missed measured ordered moments by 0.3 μB on average, and gave an order to 10 of 11 that really have none. Its competing phases and elements may have used any of our builds. Put on one zero, their energies agreed within 0.13 meV per atom in nine of ten, but about one magnetic run in fifty ended in another state."}, "notes": ["The moments are spins alone, and a site's is that within a sphere whose radius is about 0.4 of its atom's shortest bond.", "In our tests on oxides, the gap in r²SCAN with a U missed measured ones by 0.5 eV on average, and was about as often too wide as too narrow."], "caution": "Some of these results are doubtful; see the notes after them.", "structure": {"cell": {"a": 3.859, "c": 7.701}, "sites": [["Sr", "2g", 0, 0, 0.2441], ["Mn", "1c", 0.5, 0.5, 0], ["Ti", "1d", 0.5, 0.5, 0.5], ["O", "2e", 0, 0.5, 0.5], ["O", "2f", 0, 0.5, 0], ["O", "2h", 0.5, 0.5, 0.2444]], "relaxed_in": "r²SCAN+U (U = 1.7 eV on Mn and 1.4 eV on Ti)", "starting_structure": "a calculated one from the Materials Project"}, "values": {"magnetic_order": "antiferromagnetic", "kind_of_order_is_decided_in_this_method": true, "net_moment_μB_per_formula_unit": 0.0, "site_moments_μB": {"Mn": [2.53, -2.53]}, "list_of_orders": [{"order": "the ground state's order (spins opposed in all of the Mn–Mn pairs at 3.87 Å and all at 7.69 Å)", "energy_meV_per_magnetic_atom": -44}, {"order": "spins opposed in all of the Mn–Mn pairs at 3.87 Å and none at 7.69 Å", "energy_meV_per_magnetic_atom": -43}, {"order": "spins opposed in half of the Mn–Mn pairs at 3.87 Å and all at 7.69 Å", "energy_meV_per_magnetic_atom": -23}, {"order": "spins opposed in half of the Mn–Mn pairs at 3.87 Å and none at 7.69 Å", "energy_meV_per_magnetic_atom": -22}, {"order": "parallel spins", "energy_meV_per_magnetic_atom": 0}]}, "ground_state": {"method": "r²SCAN+U", "program": "dft", "energy_above_hull_meV_per_atom": 21}, "notes_on_the_results": {"notes": ["By their coarse meshes of k-points, the list's energies can be several meV off.", "The crystal lies 21 meV per atom above another structure of this formula, one from the Materials Project in space group Fm-3m.", "Spins are opposed in all of the Mn–Mn pairs at 3.86 Å and in none at 5.46 Å. The spins form alternating (111) layers, 2.6 Å apart. The pairs that O bridges at over 140° are Mn–O–Mn at 3.86 Å (180°), all opposed.", "This is the lowest state found from 11 collinear starts. The list's distances and energies, per Mn, are from rougher runs with fewer k-points, on the structure relaxed from parallel spins. With the two compared states relaxed and with the full k-points, this state lies 47 meV per Mn below parallel spins. The list leaves out further states, from −1.4 up. In the list, the state at 0 is a metal."]}}